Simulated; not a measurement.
{"formula": "Sr0.1Ca0.9WO4", "space_group": "I4_1/a", "property": "random alloy", "of": {"alloy": "Sr1-xCaxWO4", "x": 0.9}, "method": {"name": "r²SCAN on a special quasirandom cell of 120 atoms, at 0 K and without the entropy of mixing; the gap is HSE06's without spin–orbit coupling, self-consistent on one k-point, plus what a dense mesh adds in the end members, and with degenerate band edges averaged", "program": "The DFT code, and icet 4.0 for the arrangement"}, "notes": ["A point with no name holds a band edge of an end member, and in the alloy may lie on a valley's slope.", "The gap with spin–orbit coupling is HSE06's, less the 0.04 eV that the coupling takes from the end members' gaps in r²SCAN, in proportion.", "In our tests two codes' mixing energies differed by up to 1.3 meV per atom, which here would be 0.09 eV in the interaction parameter.", "The cell holds only 2 Sr atoms, so it is a rough stand-in for a random alloy, above all for the bowing.", "The distances are means over each shared site's 8 nearest atoms.", "The formation energy is relative to fcc Ca, fcc Sr (ferromagnetic in r²SCAN, unlike the real metal; the moments lower that metal by about 8 meV per Sr atom), bcc W and O₂ molecules.", "Coordinates of k are in the reciprocal axes of the conventional cell."], "values": {"band_gap_eV": 5.74, "band_gap_with_spin_orbit_eV": 5.7, "gap_type": "direct", "valence_top_at": "Γ", "conduction_bottom_at": "Γ", "gaps_to_the_conduction_edge_at_other_points_eV": {"near k = (0.36, 0.54, 0)": 6.0}, "bowing_at_this_x_eV": 0.07, "end_members_gaps_in_this_structure_eV": {"SrWO4": 6.07, "CaWO4": 5.71}, "mixing_energy_meV_per_atom": 2.2, "interaction_parameter_eV_per_shared_site": 0.15, "formation_energy_eV_per_atom": -2.875, "density_g_per_cm3": 6.16, "volume_Å3_per_atom": 13.16, "volume_above_vegards_law_percent": 0.0, "mean_nearest_neighbour_distances_Å": {"Sr–O": 2.54, "Ca–O": 2.46}}, "structure": {"origin_choice": 2, "cell": {"a": 5.262, "c": 11.404}, "sites": [[{"Sr": 0.1, "Ca": 0.9}, "4a", 0, 0.25, 0.125], ["W", "4b", 0, 0.25, 0.625], ["O", "16f", 0.1521, 0.0093, 0.7106]], "relaxed_in": "r²SCAN", "starting_structure": "one between the relaxed SrWO4 and CaWO4, both begun in the structure of SrWO4, which is a calculated one from the Materials Project"}, "ground_state": {"method": "r²SCAN", "program": "dft", "energy_above_hull_meV_per_atom": 2}, "notes_on_the_results": {"notes": ["The structure is the supercell's average, in SrWO4's symmetry, and the atoms lie up to 0.10 Å from its sites. A learned potential took the relaxation's first steps, and DFT finished it."], "on_the_method": {"known_error": "In our tests on 35 oxides of early transition metals to which it gave over 4 eV, HSE06's gap was always wider than the measured one, mostly an edge of absorption, by 1.0 eV on average."}}, "run_times": {"this_property": ["r²SCAN single point, 4 runs (12 atoms): from 3 s (32 k-points) to 10 s (80 k-points) on 4 vCPUs (AMD EPYC), summing to 24 s.", "r²SCAN relaxation (12 atoms, 75 k-points, 5 steps): 6 s on 4 vCPUs (AMD EPYC).", "r²SCAN single point with band energies, 3 runs (12 atoms): from 6 s (75 k-points, bands at 3 k-points) to 12 s (75 k-points, bands at 49 k-points) on 4 vCPUs (AMD EPYC), summing to 24 s.", "r²SCAN+SOC single point with band energies, 2 runs (12 atoms): 7 s (32 k-points, bands at 6 k-points) and 12 s (10 k-points, bands at 2 k-points) on 4 vCPUs (AMD EPYC).", "The learned potential PET-MAD, first guess at the structure, which DFT may not use (12 atoms): 14 s on 4 vCPUs (AMD EPYC).", "r²SCAN single point, 3 runs (12 atoms): from 11 s (80 k-points) to 13 s (245 k-points) on 4 vCPUs (Intel Xeon), summing to 36 s.", "r²SCAN relaxation (12 atoms, 75 k-points, 5 steps): 15 s on 4 vCPUs (Intel Xeon).", "r²SCAN relaxation (120 atoms, 2×2×2 k-mesh, 4 steps): 95 s on 16 vCPUs (Intel Xeon).", "r²SCAN single point with band energies, 3 runs (12 atoms): from 6 s (10 k-points, bands at 2 k-points) to 16 s (75 k-points, bands at 80 k-points) on 4 vCPUs (Intel Xeon), summing to 29 s.", "r²SCAN single point with band energies (120 atoms, 1 k-point, bands at 5 k-points): 77 s on 16 vCPUs (Intel Xeon).", "The learned potential PET-MAD, relaxations of the shaken end members, with the choice of their supercell (120 atoms): 68 s on 4 vCPUs (AMD EPYC).", "HSE06 single point with band energies, 2 runs (12 atoms, bands at 2 k-points): 13 s (32 k-points) and 23 s (10 k-points) on 16 vCPUs (AMD EPYC).", "HSE06 single point with band energies, 2 runs (12 atoms, bands at 2 k-points): 12 s (32 k-points) and 16 s (10 k-points) on 16 vCPUs.", "icet and the learned potential PET-MAD, search for a special quasirandom structure, and its relaxation to start DFT from (120 atoms): 43 s on 4 vCPUs (AMD EPYC).", "r²SCAN+SOC single point with band energies (12 atoms, 10 k-points, bands at 2 k-points): 12 s on 4 vCPUs (Intel Xeon).", "HSE06 single point with unfolded bands (120 atoms, 1 k-point, bands at 2 k-points): 18 min on 16 vCPUs (Intel Xeon).", "Together these used 6.3 vCPU-hours.", "Of these, the runs added for a random alloy's supercell (methods run: r²SCAN, a learned potential, HSE06, r²SCAN+SOC) used 6.3 vCPU-hours.", "A calculation may also rest on runs that weren't added for it.", "Its runs, timed or not, include those on its pure end members."]}}